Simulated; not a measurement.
{"formula": "Ag2MgGeS4", "space_group": "I-4", "property": "shifts of the vibrations at Γ with pressure", "method": {"name": "harmonic modes at Γ, from force constants by perturbation theory in r²SCAN, in cells with 2% less and more volume, with the shape and atoms relaxed", "program": "The DFT code, with our own scripts for the modes and their slopes", "known_error": "In our tests on 14 insulators without moments, half of 62 measured slopes, all under 10 cm⁻¹ per GPa, were met within 0.4, and nine in ten within 1.1."}, "notes": ["A Grüneisen parameter is −d ln ν/d ln V, and a slope is that times the frequency over the bulk modulus, both at zero pressure and 0 K.", "Under 50 cm⁻¹ neither a Grüneisen parameter nor a slope counts as a value, since a small error in the forces can change them much.", "In our tests, two codes' Grüneisen parameters differed by up to 0.15 for lines above 170 cm⁻¹, and mostly by up to 0.4 for those from 90 to 150, and none under 90 was compared. For a line near 90 cm⁻¹ that pressure softens fast, they were −5.9 and −4.4.", "Polar modes are taken at their transverse frequencies.", "The remaining notes are on the crystal's structure and ground state.", "r²SCAN puts Cu's and Ag's filled d levels too high, so such a compound's gap is typically 0.6 to 1.1 eV too narrow, and can close."], "values": {"highest_mode_slope_cm-1_per_GPa": 8.3, "highest_mode_gruneisen_parameter": 1.34, "least_gruneisen_parameter_of_modes_from_50_cm-1": 0.51, "modes": [{"frequency_cm-1": 31, "symmetry": "E", "allowed_in": "Raman and infrared", "gruneisen_parameter": null, "slope_cm-1_per_GPa": null, "kinetic_energy_and_motion": "Ag 82%"}, {"frequency_cm-1": 55, "symmetry": "B", "allowed_in": "Raman and infrared", "gruneisen_parameter": 1.2, "slope_cm-1_per_GPa": 1.1, "kinetic_energy_and_motion": "Ag 89%"}, {"frequency_cm-1": 72, "symmetry": "B", "allowed_in": "Raman and infrared", "gruneisen_parameter": 0.6, "slope_cm-1_per_GPa": 0.8, "kinetic_energy_and_motion": "Ag 49%, S 20%, Ge 17%"}, {"frequency_cm-1": 100, "symmetry": "E", "allowed_in": "Raman and infrared", "gruneisen_parameter": 1.5, "slope_cm-1_per_GPa": 2.5, "kinetic_energy_and_motion": "Ag 45%, S 22%, Ge 22%"}, {"frequency_cm-1": 169, "symmetry": "E", "allowed_in": "Raman and infrared", "gruneisen_parameter": 0.9, "slope_cm-1_per_GPa": 2.4, "kinetic_energy_and_motion": "S 43%, Mg 24%, Ge 19%"}, {"frequency_cm-1": 213, "symmetry": "B", "allowed_in": "Raman and infrared", "gruneisen_parameter": 0.51, "slope_cm-1_per_GPa": 1.8, "kinetic_energy_and_motion": "S 49%, Ge 28%, Mg 17%"}, {"frequency_cm-1": 219, "symmetry": "B", "allowed_in": "Raman and infrared", "gruneisen_parameter": 1.37, "slope_cm-1_per_GPa": 5.0, "kinetic_energy_and_motion": "S 76%, Mg 17%"}, {"frequency_cm-1": 220, "symmetry": "E", "allowed_in": "Raman and infrared", "gruneisen_parameter": 1.75, "slope_cm-1_per_GPa": 6.3, "kinetic_energy_and_motion": "S 80%"}, {"frequency_cm-1": 241, "symmetry": "A", "allowed_in": "Raman", "gruneisen_parameter": 1.51, "slope_cm-1_per_GPa": 6.0, "kinetic_energy_and_motion": "S 100%"}, {"frequency_cm-1": 257, "symmetry": "A", "allowed_in": "Raman", "gruneisen_parameter": 1.45, "slope_cm-1_per_GPa": 6.1, "kinetic_energy_and_motion": "S 100%"}, {"frequency_cm-1": 335, "symmetry": "E", "allowed_in": "Raman and infrared", "gruneisen_parameter": 1.54, "slope_cm-1_per_GPa": 8.5, "kinetic_energy_and_motion": "Mg 51%, S 39%"}, {"frequency_cm-1": 341, "symmetry": "B", "allowed_in": "Raman and infrared", "gruneisen_parameter": 1.66, "slope_cm-1_per_GPa": 9.3, "kinetic_energy_and_motion": "S 51%, Mg 41%"}, {"frequency_cm-1": 358, "symmetry": "A", "allowed_in": "Raman", "gruneisen_parameter": 1.04, "slope_cm-1_per_GPa": 6.1, "kinetic_energy_and_motion": "S 100%; stretches Ge–S"}, {"frequency_cm-1": 374, "symmetry": "B", "allowed_in": "Raman and infrared", "gruneisen_parameter": 1.29, "slope_cm-1_per_GPa": 7.9, "kinetic_energy_and_motion": "S 71%, Ge 23%; stretches Ge–S"}, {"frequency_cm-1": 375, "symmetry": "E", "allowed_in": "Raman and infrared", "gruneisen_parameter": 1.34, "slope_cm-1_per_GPa": 8.3, "kinetic_energy_and_motion": "S 72%, Ge 23%; stretches Ge–S"}], "bulk_modulus_GPa": 61, "percent_change_of_axes_for_1_percent_of_volume": {"a": 0.32, "c": 0.35}}, "structure": {"cell": {"a": 5.754, "c": 10.812}, "sites": [["Ag", "2a", 0, 0, 0], ["Ag", "2c", 0, 0.5, 0.25], ["Mg", "2b", 0, 0, 0.5], ["Ge", "2d", 0, 0.5, 0.75], ["S", "8g", 0.217, 0.2689, 0.6314]], "relaxed_in": "r²SCAN", "starting_structure": "a calculated one, made by putting other elements into a structure from the Materials Project or the Crystallography Open Database and relaxing it with the learned potential PET-OMat"}, "ground_state": {"method": "r²SCAN", "program": "dft", "energy_above_hull_meV_per_atom": 3, "magnetic_order": "none"}, "notes_on_the_results": {"notes": ["A separate calculation of its harmonic spectrum, by frozen waves, found no imaginary mode at its own wavevectors."]}, "run_times": {"this_property": ["r²SCAN relaxation in a fixed cell, 5 runs (8 atoms, 245 k-points): from 6 s (1 step) to 10 s (3 steps) on 16 vCPUs (AMD EPYC), summing to 42 s.", "r²SCAN DFPT Γ-point phonons with their ground state, 3 runs (8 atoms, 75 k-points): 15 to 19 s each on 16 vCPUs (AMD EPYC), summing to 51 s.", "Together these used 25 vCPU-minutes."]}}